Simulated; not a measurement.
{"formula": "CaMg(CO3)2", "space_group": "R-3", "property": "the elastic constants, and the bulk, shear and Young's moduli", "method": {"name": "small strains, starting from the crystal as relaxed in vdW-DF-cx", "program": "VASP 6.6.1", "run_in": "vdW-DF-cx", "as_run": ["VASP strained the relaxed crystal, in vdW-DF-cx."], "by_quantity": ["bulk modulus: vdW-DF-cx, Hill's mean"], "in_general": "The cell is strained slightly along each independent direction, its atoms are relaxed, and the elastic constants are read from the stresses, in the ground state's own method and magnetic order. The moduli are Hill's means for a dense polycrystal at 0 K. They say how a perfect crystal gives at first, and nothing of when it yields or breaks. Our DFT code, VASP or ABINIT gives the forces and stresses, and our own scripts fit the constants to them. Outside our DFT code they also relax the atoms, and they correct VASP's stress for its cutoff."}, "notes": ["VASP strained the relaxed crystal, in vdW-DF-cx."], "values": {"bulk_modulus_in_GPa": 93, "shear_modulus_in_GPa": 46, "Young's_modulus_in_GPa": 118}, "structure": {"cell": {"a": 4.827, "c": 15.905}, "sites": [["Ca", "3a", 0, 0, 0], ["Mg", "3b", 0, 0, 0.5], ["C", "6c", 0, 0, 0.243], ["O", "18f", 0.0315, 0.2824, 0.2441]], "relaxed_in": "vdW-DF-cx", "starting_structure": "a measured one from the Crystallography Open Database"}, "notes_on_the_results": {"notes": ["Elastic constants in GPa (atoms relaxed under strains of about 1%, x along a and y in the plane of a and b): C₁₁ = 200, C₁₂ = 66.7, C₁₃ = 57.9, C₃₃ = 108, C₄₄ = 41.2, C₁₄ = 20.4, C₁₅ = −12.3.", "A polycrystal, by Hill's mean: bulk modulus 92.5 GPa, shear modulus 45.8 GPa, Young's modulus 118 GPa, Poisson's ratio 0.29."]}, "run_times": {"this_calculation": ["The learned potential PET-OMat, finite-difference Hessian to precondition DFT's relaxation, 5 runs (10 atoms): 9 to 12 s each on 4 vCPUs (Intel Xeon), summing to 49 s.", "VASP, vdW-DF-cx relaxation in a fixed cell for the elastic constants, 5 runs (10 atoms, 196 k-points): from 57 s (2 steps) to 5.2 min (3 steps) on 16 vCPUs, summing to 18 min.", "Together these used 5.0 vCPU-hours."]}}